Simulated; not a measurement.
{"formula": "K2TaWO6", "space_group": "Fm-3m", "property": "relaxed structure and formation energy", "method": {"name": "r²SCAN+U (U = 3 eV on W)", "program": "dft", "known_error": "On oxides and halides with a U in our tests, it missed measured formation enthalpies by 0.03 eV per atom and volumes by 1% on average. Its competing phases and elements may have used any of our builds. Put on one zero, their energies agreed within 0.13 meV per atom in nine of ten, but about one magnetic run in fifty ended in another state."}, "notes": ["A learned potential took the relaxation's first steps, and DFT finished it. No distortion of lower symmetry was looked for, except any that an order of spins or orbitals brings, so the crystal may be unstable against one.", "The values with spin–orbit coupling rest on a further run, with no atom moved and the spins started along c. All the others leave it out.", "The hull is built from a list of measured and predicted phases of these elements, in the same method. Most of those were relaxed by a learned potential and then loosely by DFT, which in a few left the potential's cell as it was.", "The energies of the metals with a U, and of O₂, F₂ and Cl₂, each have a shift that is fitted to measured formation enthalpies.", "The states at the Fermi level are averaged over about 0.1 eV.", "The formation energy is relative to bcc K, bcc Ta, W's fitted energy and O₂'s fitted energy.", "Our list of phases has no other structure of this formula, so none was compared.", "The formation energy isn't corrected for spin–orbit coupling.", "The magnetic orders were compared without spin–orbit coupling, which is strong on W, and can change which is lowest.", "r²SCAN+U can choose the wrong magnetic order, or give one to a crystal that really has none.", "A U can give moments to a compound with one d electron that really has none, as it does the metal SrVO₃, and VO₂, whose ions really pair."], "caution": "Some of these results are doubtful; see the notes after them.", "values": {"formation_energy_eV_per_atom": -2.608, "energy_above_hull_meV_per_atom": 21, "band_gap_eV": 0.0, "states_at_fermi_level_per_eV_per_atom": 0.13, "unenhanced_sommerfeld_coefficient_mJ_per_K2_per_mol_of_atoms": 0.32, "density_g_per_cm3": 7.2, "volume_Å3_per_atom": 12.43, "magnetic_order": "antiferromagnetic", "kind_of_order_is_decided_in_this_method": false, "net_moment_μB_per_formula_unit": 0.0, "band_gap_with_spin_orbit_eV": 0.0, "states_at_fermi_level_with_spin_orbit_per_eV_per_atom": 0.16, "dimensions_of_bonding": 3, "is_polar": false, "nearest_neighbours_Å": {"W–O": 1.96, "Ta–O": 2.0, "K–O": 2.8}, "neighbours": {"K": "12 O at 2.80 Å [KO₁₂ cuboctahedron]", "Ta": "6 O at 2.00 Å [TaO₆ octahedron]", "W": "6 O at 1.96 Å [WO₆ octahedron]", "O": "1 W at 1.96 Å, 1 Ta at 2.00 Å (W–O–Ta 180°) and 4 K at 2.80 Å"}, "shortest_distances_of_other_pairs_Å": {"K–Ta": 3.43, "K–W": 3.43, "K–K": 3.96, "Ta–W": 3.96}, "lowest_mixture_of_other_formulas": [{"formula": "KTaO3", "space_group": "Pm-3m", "share_of_atoms": 0.5, "formation_energy_eV_per_atom": -3.017, "structure_is_from": "the Materials Project"}, {"formula": "K2W2O7", "space_group": "P2_1/c", "share_of_atoms": 0.367, "formation_energy_eV_per_atom": -2.32, "structure_is_from": "the Materials Project"}, {"formula": "K2WO4", "space_group": "C2/m", "share_of_atoms": 0.117, "formation_energy_eV_per_atom": -2.314, "structure_is_from": "the Materials Project"}, {"formula": "W", "share_of_atoms": 0.017}], "energy_above_that_mixture_meV_per_atom": 21}, "structure": {"cell": {"a": 7.922}, "sites": [["K", "8c", 0.25, 0.25, 0.25], ["Ta", "4a", 0, 0, 0], ["W", "4b", 0.5, 0.5, 0.5], ["O", "24e", 0.2527, 0, 0]], "relaxed_in": "r²SCAN+U (U = 3 eV on W)", "before_relaxation": {"source": "a calculated one from the Alexandria database", "space_group": "Fm-3m", "cell": {"a": 8.057}, "sites": [["K", "8c", 0.25, 0.25, 0.25], ["Ta", "4a", 0, 0, 0], ["W", "4b", 0.5, 0.5, 0.5], ["O", "24e", 0.2496, 0, 0]]}}, "notes_on_the_results": {"notes": ["Through its 6 O, Ta shares corners with 6 W. Through its 6 O, W shares corners with 6 Ta. That count leaves out K.", "The lowest calculated mixture of competing phases rests on the fitted energy of W, with which that metal's compounds are usually off by 0.1 eV for each of its atoms, and seldom by over 0.3. Alloys and other metal-rich compounds of W are left out in r²SCAN+U, and one of them might lower the mixture.", "The magnetic order is undecided, since the lowest states are too close to rank with confidence.", "Occupations of the d shells' natural orbitals, out of 1 for each spin, with U = 3 eV on W: W, majority 0.54, 0.48 × 2, 0.36 × 2 and minority 0.35 × 2, 0.29 × 2, 0.26.", "The electrons with a U may settle in several states, and this is the lowest that a search found in this cell.", "Its electrons could fill whole bands, but these overlap the next by at least 1.23 eV.", "The crystal comes out as a metal with its U, which suits insulators: a U favours moments, and an order of charges or orbitals that would open a gap can be missed."]}, "run_times": {"relaxation_and_ground_state": ["The learned potential PET-MAD, first guess at the structure, which DFT may not use (10 atoms): 10 s on 4 vCPUs (AMD EPYC).", "r²SCAN+U single point, 24 runs: from 6 s (10 atoms, 4×4×4 k-mesh, spin-polarised) to 45 s (40 atoms, 16 k-points, spin-polarised, light settings) on 4 vCPUs (Intel Xeon), summing to 5.9 min.", "r²SCAN+U single point, 3 runs (40 atoms, spin-polarised): from 17 s to 38 s (both of those: 64 k-points, light settings) on 16 vCPUs, summing to 79 s.", "r²SCAN+U search for the lowest filling of the orbitals, 2 runs (spin-polarised, light settings): 24 s (40 atoms, 9 k-points) and 1.7 min (10 atoms, 3×3×3 k-mesh) on 4 vCPUs (Intel Xeon).", "r²SCAN+U relaxation (10 atoms, 7×7×7 k-mesh, spin-polarised, 6 steps): 19 s on 16 vCPUs (AMD EPYC).", "r²SCAN+U single point, 5 runs (spin-polarised, light settings): from 10 s (10 atoms, 6×6×6 k-mesh) to 2.8 min (40 atoms, 16 k-points) on 4 vCPUs (Intel Xeon), summing to 4.6 min.", "r²SCAN+U relaxation, 6 runs (spin-polarised): from 8 s (10 atoms, 7×7×7 k-mesh, 7 steps) to 2.1 min (40 atoms, 100 k-points, 7 steps) on 16 vCPUs, summing to 4.0 min.", "r²SCAN+U relaxation (10 atoms, 7×7×7 k-mesh, 5 steps): 13 s on 4 vCPUs (Intel Xeon).", "r²SCAN+U single point with band energies (40 atoms, 256 k-points, bands at 69 k-points, spin-polarised): 80 s on 16 vCPUs (Intel Xeon).", "r²SCAN+U single point with density of states (40 atoms, 36 k-points, 288-point k-mesh for the density of states, spin-polarised): 77 s on 16 vCPUs (Intel Xeon).", "r²SCAN+U+SOC single point with density of states (40 atoms, 36 k-points, 288-point k-mesh for the density of states): 1.9 min on 16 vCPUs (Intel Xeon).", "Together these used 3.6 vCPU-hours."]}}